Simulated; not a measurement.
{"formula": "CaInAl", "space_group": "Pnma", "property": "Bader charges", "method": {"name": "r²SCAN, with Bader's analysis of the density", "program": "our DFT code", "known_error": "In our tests on over 100 crystals, our DFT code's and VASP's mean charges of an element differed by 0.01 e in the median, and by about 0.3 e at most, in perchlorates, where our DFT code's match a calculation with all the electrons."}, "notes": ["A Bader charge is not an oxidation state: in a salt it's usually smaller, and in an alloy it also counts how the atoms share the space.", "Our own script averages the atoms' charges, and gives any maximum of the density on a bond between two like atoms of a non-metal or metalloid to those atoms.", "Electrons between the atoms, as in an electride, count as an atom's unless the density has a maximum there."], "values": {"mean_charges_e": {"Ca": 1.34, "In": -1.4, "Al": 0.06}, "mean_basin_volumes_Å3": {"Ca": 15.4, "In": 36.1, "Al": 22.8}}, "structure": {"cell": {"a": 7.615, "b": 4.764, "c": 8.183}, "sites": [["Ca", "4c", 0.0001, 0.25, 0.2081], ["In", "4c", 0.1995, 0.25, 0.5884], ["Al", "4c", 0.3107, 0.25, 0.912]], "relaxed_in": "r²SCAN", "starting_structure": "a calculated one from the Alexandria database"}, "ground_state": {"method": "r²SCAN", "program": "our DFT code", "energy_above_hull_meV_per_atom": 51, "magnetic_order": "none"}, "run_times": {"this_property": ["Our DFT code, r²SCAN single point with Bader charges (12 atoms, 320 k-points): 10 s on 16 vCPUs (AMD EPYC)."]}}